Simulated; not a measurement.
{"formula": "Fe5Co3", "space_group": "P4/mmm", "property": "relaxed structure and formation energy", "method": {"name": "r²SCAN", "program": "dft", "known_error": "On magnetic metals in our tests, it missed measured formation enthalpies by 0.08 eV per atom and volumes by 2% on average. Its competing phases and elements may have used one too. Put on one zero, their energies agreed within 0.13 meV per atom in nine of ten, but about one magnetic run in fifty ended in another state."}, "notes": ["A learned potential took the relaxation's first steps, and DFT finished it. No distortion of lower symmetry was looked for, except any that an order of spins or orbitals brings, so the crystal may be unstable against one.", "The hull is built from a list of measured and predicted phases of these elements, in the same method. Most of those were relaxed by a learned potential and then loosely by DFT, which in a few left the potential's cell as it was.", "In our tests the cohesive energies of 22 transition metals missed by 0.4 eV per atom on average, and a compound carries its elements' errors in proportion.", "The states at the Fermi level are averaged over about 0.1 eV.", "A label such as Fe1 counts that element's sites, in the structure's order.", "The formation energy is relative to ferromagnetic bcc Fe and ferromagnetic fcc Co (lower in r²SCAN than its usual form).", "r²SCAN puts the magnetic metals Cr, Fe and Co too low in energy beside many of their compounds, so one that has been made can seem unstable, most of all where that element is among its competing phases. In our tests, the formation energies of CoSb, Co₂P, Zr₂Co, HfCo₂, FeGe, FeSi and Cr₃Si lay about 0.1 to 0.2 eV per atom above measured ones, but those of Pt's alloys with Cr or Fe (CrPt₃, FePt, FePt₃ and Fe₃Pt) lay about as far below.", "r²SCAN can give a metal moments that are too large, or that the real one lacks, and can choose the wrong order."], "caution": "Some of these results are doubtful; see the notes after them.", "structure": {"cell": {"a": 5.686, "c": 2.825}, "sites": [["Fe", "1a", 0, 0, 0], ["Fe", "4k", 0.2514, 0.2514, 0.5], ["Co", "1c", 0.5, 0.5, 0], ["Co", "2f", 0, 0.5, 0]], "relaxed_in": "r²SCAN", "before_relaxation": {"source": "a calculated one from the Alexandria database", "space_group": "P4/mmm", "cell": {"a": 5.702, "c": 2.842}, "sites": [["Fe", "1a", 0, 0, 0], ["Fe", "4k", 0.2505, 0.2505, 0.5], ["Co", "1c", 0.5, 0.5, 0], ["Co", "2f", 0, 0.5, 0]]}}, "values": {"formation_energy_eV_per_atom": -0.182, "energy_above_hull_meV_per_atom": 0, "cohesive_energy_eV_per_atom": 4.87, "band_gap_eV": 0.0, "states_at_fermi_level_per_eV_per_atom": 0.28, "unenhanced_sommerfeld_coefficient_mJ_per_K2_per_mol_of_atoms": 0.67, "density_g_per_cm3": 8.29, "volume_Å3_per_atom": 11.42, "magnetic_order": "ferromagnetic", "kind_of_order_is_decided_in_this_method": true, "net_moment_μB_per_formula_unit": 19.22, "dimensions_of_bonding": 3, "is_polar": false, "nearest_neighbours_Å": {"Fe–Co": 2.45, "Fe–Fe": 2.47}, "neighbours": {"Fe1": "10 Fe (8 at 2.47 and 2 at 2.82 Å) and 4 Co at 2.84 Å", "Fe2": "6 Co (2 at 2.45 and 4 at 2.46 Å) and 8 Fe (2 at 2.47 and 6 at 2.82 to 2.86 Å)", "Co1": "8 Fe at 2.45 Å and 6 Co (2 at 2.82 and 4 at 2.84 Å)", "Co2": "10 Fe (8 at 2.46 and 2 at 2.84 Å) and 4 Co (2 at 2.82 and 2 at 2.84 Å)"}, "lowest_mixture_of_other_formulas": [{"formula": "Fe9Co7", "space_group": "Pm-3m", "share_of_atoms": 0.588, "formation_energy_eV_per_atom": -0.205, "structure_is_from": "the Materials Project"}, {"formula": "Fe5Co2", "space_group": "R-3m", "share_of_atoms": 0.412, "formation_energy_eV_per_atom": -0.146, "structure_is_from": "Alexandria"}], "energy_above_that_mixture_meV_per_atom": -1}, "notes_on_the_results": {"notes": ["Another structure of this formula, one from the Materials Project in space group Im-3m, is level with the crystal, and has nearly the same volume."]}, "run_times": {"relaxation_and_ground_state": ["The learned potential PET-OMat, first guess at the structure, which DFT may not use (8 atoms): 11 s on 4 vCPUs (Intel Xeon).", "r²SCAN single point, 19 runs: from 9 s (8 atoms, 90 k-points, spin-polarised) to 34 s (16 atoms, 250 k-points, spin-polarised, light settings) on 4 vCPUs (AMD EPYC), summing to 7.1 min.", "r²SCAN single point, 7 runs (16 atoms, spin-polarised, light settings): from 10 s (250 k-points) to 25 s (256 k-points) on 16 vCPUs (AMD EPYC), summing to 1.8 min.", "r²SCAN relaxation, 3 runs (8 atoms, spin-polarised): from 12 s (400 k-points, 5 steps) to 20 s (864 k-points, 6 steps) on 16 vCPUs (AMD EPYC), summing to 46 s.", "r²SCAN single point, 3 runs (8 atoms, 450 k-points, spin-polarised, light settings): 49 s to 3.9 min each on 4 vCPUs (AMD EPYC), summing to 6.9 min.", "r²SCAN single point, 2 runs (8 atoms, 450 k-points, spin-polarised, light settings): 61 to 66 s each on 16 vCPUs (AMD EPYC).", "r²SCAN relaxation, with its SCF unconverged (8 atoms, 400 k-points, spin-polarised): 49 s on 16 vCPUs (AMD EPYC).", "r²SCAN relaxation (8 atoms, 400 k-points, spin-polarised, 6 steps): 3.7 min on 16 vCPUs (AMD EPYC).", "r²SCAN single point with band energies (8 atoms, 864 k-points, bands at 215 k-points, spin-polarised): 16 s on 16 vCPUs (AMD EPYC).", "Together these used 3.5 vCPU-hours."]}}